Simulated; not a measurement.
{"formula": "MnPd12Ag3", "space_group": "P4/mmm", "property": "pair of antisites", "of": {"defect": "Ag and Pd on each other's sites", "charge": 0}, "method": {"name": "r²SCAN supercell, relaxed in a fixed cell", "program": "dft", "known_error": "It wasn't checked against measurement; in our tests larger cells changed it by up to 0.52 eV, and may change it by more where the two atoms aren't neighbours or leave their sites."}, "notes": ["Two nearby atoms of unlike elements, from among Ag, Mn and Pd, were exchanged in a ferromagnetic supercell of 80 atoms that repeats every 8.8 Å, and all atoms were relaxed in the fixed cell.", "An element's sites are numbered in the order in which the structure lists them.", "The remaining notes are on the crystal's structure and ground state.", "r²SCAN can give a metal moments that are too large, or that the real one lacks, and can choose the wrong order."], "caution": "The crystal's structure or ground state is in some doubt; see the notes after the results.", "structure": {"cell": {"a": 3.941, "c": 15.759}, "sites": [["Mn", "1a", 0, 0, 0], ["Pd", "1c", 0.5, 0.5, 0], ["Pd", "1d", 0.5, 0.5, 0.5], ["Pd", "2h", 0.5, 0.5, 0.2475], ["Pd", "4i", 0, 0.5, 0.121], ["Pd", "4i", 0, 0.5, 0.3741], ["Ag", "1b", 0, 0, 0.5], ["Ag", "2g", 0, 0, 0.2481]], "relaxed_in": "r²SCAN", "starting_structure": "a calculated one from the Alexandria database"}, "values": {"energy_to_exchange_two_nearby_atoms_eV": -0.05}, "ground_state": {"method": "r²SCAN", "program": "dft", "energy_above_hull_meV_per_atom": 12, "magnetic_order": "ferromagnetic", "kind_of_order_is_decided_in_this_method": false}, "notes_on_the_results": {"notes": ["The cheapest pair is Ag2–Pd2 (4.85 Å), whose exchange takes −0.05 eV. Since that is below zero, the crystal is lower with some atoms exchanged than in this order.", "The mean distance to the atoms that were nearest to each site goes from 2.80 to 2.78 Å with Pd on Ag2's site (12 Pd) and from 2.79 to 2.81 Å with Ag on Pd2's site (8 Pd and 4 Ag).", "It changes the crystal's net moment by +0.24 μB.", "A learned potential (PET-OMat) gave DFT its first guesses, and found no other low minimum by pushing the atoms around this pair, leaving aside any in which it goes back. Also relaxed: Ag2–Pd5 (2.80 Å), 0.02 eV higher; Ag1–Pd2 (2.79 Å), 0.05 eV higher; Ag2–Pd3 (2.79 Å), 0.06 eV higher; Ag1–Mn (7.88 Å), 0.06 eV higher; Ag1–Pd5 (2.80 Å), 0.08 eV higher; Ag1–Pd3 (4.86 Å), 0.12 eV higher; Ag2–Mn (3.91 Å), 0.14 eV higher; Mn–Pd5 (6.22 Å), 0.21 eV higher; Ag2–Pd4 (2.81 Å), 0.22 eV higher; Ag1–Pd4 (6.29 Å), 0.29 eV higher; Mn–Pd3 (4.79 Å), 0.31 eV higher; Mn–Pd4 (2.74 Å), 0.31 eV higher; and 2 more. Part of that comparison is only on the relaxation's coarser k-points.", "The remaining notes are on the crystal's structure and ground state.", "The magnetic order is undecided, since the lowest states are too close to rank with confidence."]}, "run_times": {"this_property": ["The learned potential PET-OMat, relaxations of a supercell with an antisite pair (80 atoms, 15 defect positions): 29 s on 16 vCPUs (Intel Xeon).", "r²SCAN relaxation in a fixed cell, 19 runs (80 atoms, 18 k-points, spin-polarised): from 4.1 min (3 steps) to 8.5 min (4 steps) on 16 vCPUs, summing to 1.8 h.", "r²SCAN single point, 55 runs (spin-polarised): from 3.2 min to 13 min (both of those: 80 atoms, 18 k-points) on 16 vCPUs, summing to 4.9 h.", "r²SCAN single point (16 atoms, 90 k-points, spin-polarised): 52 s on 4 vCPUs (AMD EPYC).", "r²SCAN single point, 8 runs (80 atoms, 120 k-points, spin-polarised): 12 to 33 min each on 32 vCPUs (Intel Xeon), summing to 2.6 h.", "Together these used 191 vCPU-hours.", "Its runs, timed or not, include those on the perfect crystal."]}}